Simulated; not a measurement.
{"formula": "Ba2SrGe6", "space_group": "Immm", "property": "plasma frequency and Fermi velocity", "method": {"name": "r²SCAN", "program": "The DFT code and BoltzTraP2 26.3.1", "known_error": "In our tests on 28 metals, its plasma frequencies missed the measured ones by 13% in the median and were mostly too high, most of all in the magnets Fe and FeSn, at 1.7 and 2.6 times the measured."}, "notes": ["BoltzTraP2 interpolated the bands from 408 irreducible k-points. The sums over the Fermi surface are at 300 K, without spin–orbit coupling. The plasma frequency is Drude's, unscreened. All electrons are taken to have one mean free path λ, which isn't calculated. Correlations that make electrons heavier are left out."], "structure": {"cell": {"a": 4.767, "b": 7.06, "c": 16.356}, "sites": [["Ba", "4i", 0, 0, 0.3246], ["Sr", "2b", 0, 0.5, 0.5], ["Ge", "4g", 0, 0.3274, 0], ["Ge", "8l", 0, 0.1734, 0.1325]], "relaxed_in": "r²SCAN", "starting_structure": "a calculated one from the Alexandria database"}, "values": {"plasma_frequency_eV": 2.5, "rms_fermi_velocity_1e5_m_per_s": 5.01, "resistivity_times_mean_free_path_1e-16_ohm_m2": 43.1, "lowest_plasma_frequency_eV": 0.83, "highest_plasma_frequency_eV": 3.34, "resistivity_times_mean_free_path_along_best_axis_1e-16_ohm_m2": 23.3, "resistivity_times_mean_free_path_along_worst_axis_1e-16_ohm_m2": 271}, "ground_state": {"method": "r²SCAN", "program": "dft", "energy_above_hull_meV_per_atom": 85, "magnetic_order": "none"}, "notes_on_the_results": {"notes": ["The plasma frequency is 3.34 eV along a, 2.63 along b and 0.83 along c, with a root mean square of 2.50. On their own k-mesh, these sums have 0.29 states per eV and atom at the Fermi level.", "The resistivity times λ is 23.3 × 10⁻¹⁶ Ω m² along a, 43.5 along b and 271 along c, with a harmonic mean of 43.1."]}, "run_times": {"this_property": ["r²SCAN single point with band energies, 5 runs (9 atoms, 200 k-points): from 12 s (bands at 65 k-points) to 31 s (bands at 408 k-points) on 16 vCPUs (Intel Xeon), summing to 1.7 min.", "BoltzTraP2, band interpolation and Boltzmann transport, 3 runs (9 atoms, 4 bands): from 2 s (65 irreducible k-points) to 3 s (408 irreducible k-points) on 4 vCPUs (AMD EPYC), summing to 7 s.", "Together these used 28 vCPU-minutes."]}}